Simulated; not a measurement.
{"formula": "CaPt2Zn5", "space_group": "Immm", "property": "plasma frequency and Fermi velocity", "method": {"name": "r²SCAN", "program": "The DFT code and BoltzTraP2 26.3.1", "known_error": "In our tests on 28 metals, its plasma frequencies missed the measured ones by 13% in the median and were mostly too high, most of all in the magnets Fe and FeSn, at 1.7 and 2.6 times the measured."}, "notes": ["BoltzTraP2 interpolated the bands from 1976 irreducible k-points. The sums over the Fermi surface are at 300 K, without spin–orbit coupling. The plasma frequency is Drude's, unscreened. All electrons are taken to have one mean free path λ, which isn't calculated. Correlations that make electrons heavier are left out."], "structure": {"cell": {"a": 3.893, "b": 7.413, "c": 9.779}, "sites": [["Ca", "2a", 0, 0, 0], ["Pt", "4j", 0.5, 0, 0.2456], ["Zn", "2d", 0.5, 0, 0.5], ["Zn", "8l", 0, 0.1869, 0.3534]], "relaxed_in": "r²SCAN", "starting_structure": "a calculated one from the Alexandria database"}, "values": {"plasma_frequency_eV": 5.78, "rms_fermi_velocity_1e5_m_per_s": 7.79, "resistivity_times_mean_free_path_1e-16_ohm_m2": 12.1, "lowest_plasma_frequency_eV": 5.65, "highest_plasma_frequency_eV": 5.87, "resistivity_times_mean_free_path_along_best_axis_1e-16_ohm_m2": 11.8, "resistivity_times_mean_free_path_along_worst_axis_1e-16_ohm_m2": 12.4}, "ground_state": {"method": "r²SCAN", "program": "dft", "energy_above_hull_meV_per_atom": 77, "magnetic_order": "none"}, "notes_on_the_results": {"notes": ["The plasma frequency is 5.87 eV along b, 5.83 along c and 5.65 along a, with a root mean square of 5.78. On their own k-mesh, these sums have 0.37 states per eV and atom at the Fermi level.", "The resistivity times λ is 11.8 × 10⁻¹⁶ Ω m² along c, 12.2 along a and 12.4 along b, with a harmonic mean of 12.1."]}, "run_times": {"this_property": ["r²SCAN single point with band energies (8 atoms, 320 k-points, bands at 98 k-points): 16 s on 4 vCPUs (AMD EPYC).", "r²SCAN single point with band energies, 6 runs (8 atoms, 320 k-points): from 12 s (bands at 320 k-points) to 33 s (bands at 1,976 k-points) on 16 vCPUs (AMD EPYC), summing to 1.8 min.", "BoltzTraP2, band interpolation and Boltzmann transport, 4 runs (8 atoms, 6 bands): from 11 s (98 irreducible k-points) to 46 s (1,976 irreducible k-points) on 4 vCPUs (AMD EPYC), summing to 87 s.", "Together these used 35 vCPU-minutes."]}}